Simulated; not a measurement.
{"material": "amorphous Sn₃₉In₂₂Zn₂₂Al₁₇ oxide", "nominal_atomic_percent": {"Al": 6.58, "In": 8.51, "O": 61.32, "Sn": 15.09, "Zn": 8.51}, "how_its_cells_were_made": "The learned potential PET-MAD-S 1.6 cooled 6 melts of about 100 atoms (starting temperature 3400 to 4000 K) at 76 to 89 K/ps, with its pressure corrected to DFT's, to 45% of their starting temperature, and then to 300 K in a few ps. VASP, in r²SCAN+rVV10 without spin, then relaxed each glass's atoms and volume at 0 K. Springs kept the hot anions from pairing. So fast a quench leaves more disorder than a real glass has, and the composition may really crystallise or unmix.", "cell": "Number 2 of 6. One cell's values scatter about the glass's.", "atoms_in_the_cell": {"Al": 6, "In": 8, "O": 60, "Sn": 15, "Zn": 9}, "structure": {"method": "A learned potential's quench, last relaxed in r²SCAN+rVV10 by our DFT code.", "cubic_cell_side_angstrom": 10.699, "positions_angstrom": {"Al": [[4.85, 2.39, 3.83], [0.87, 1.5, 10.02], [3.09, 1.24, 6.41], [8.76, 8.75, 0.8], [3.19, 2.32, 0.91], [6.45, 3.19, 0.3]], "In": [[6.09, 8.66, 3.96], [0.28, 1.91, 2.74], [6.5, 0.54, 6.17], [2.89, 6.7, 8.01], [8.62, 1.5, 10.32], [0.73, 9.7, 7.34], [9.27, 6.05, 3.38], [0.26, 9.01, 2.65]], "O": [[10.27, 8.4, 8.47], [7.56, 10.01, 4.74], [4.27, 9.89, 4.02], [5.03, 3.33, 7.41], [4.54, 0.39, 6.91], [4.22, 1.7, 2.34], [9.0, 1.75, 3.39], [10.27, 4.07, 2.75], [6.41, 5.53, 9.02], [6.34, 1.56, 4.15], [10.23, 2.15, 8.99], [6.81, 5.32, 6.3], [10.55, 8.36, 0.63], [4.2, 5.91, 6.54], [7.41, 8.1, 10.34], [1.38, 10.65, 9.24], [2.48, 0.59, 0.92], [0.88, 5.71, 8.08], [10.07, 5.94, 5.4], [4.9, 4.13, 4.28], [3.54, 2.15, 4.96], [6.32, 9.7, 2.1], [5.27, 6.81, 3.29], [3.09, 5.48, 1.67], [0.7, 6.53, 2.92], [8.73, 10.16, 10.25], [2.1, 7.77, 9.72], [4.59, 7.38, 0.71], [2.08, 10.57, 6.12], [7.22, 1.87, 1.32], [1.82, 4.96, 5.51], [7.82, 7.86, 7.17], [9.49, 10.48, 7.1], [6.84, 10.39, 8.09], [7.64, 2.27, 6.54], [4.7, 7.86, 8.49], [2.48, 2.75, 7.19], [9.17, 6.16, 9.47], [8.52, 6.96, 1.62], [2.0, 3.04, 2.12], [10.49, 8.43, 4.62], [2.76, 7.68, 4.2], [1.9, 7.96, 6.64], [7.65, 7.12, 4.31], [1.18, 0.14, 3.34], [2.23, 2.58, 10.12], [10.35, 2.83, 5.73], [4.43, 10.05, 10.18], [10.47, 1.57, 0.75], [0.55, 5.2, 0.04], [5.34, 8.35, 5.89], [7.83, 4.38, 3.7], [9.01, 9.79, 2.24], [4.63, 3.23, 0.2], [9.03, 4.16, 7.79], [8.37, 4.01, 0.3], [3.38, 5.12, 9.27], [6.97, 2.57, 9.4], [2.48, 8.9, 1.77], [6.21, 4.96, 0.99]], "Sn": [[0.23, 6.99, 9.76], [8.43, 9.27, 8.46], [7.56, 0.4, 2.9], [1.14, 6.91, 5.04], [2.55, 9.57, 10.47], [6.97, 3.82, 7.77], [3.08, 0.05, 2.78], [6.34, 5.52, 4.36], [3.53, 7.26, 2.45], [1.17, 4.84, 1.84], [4.48, 5.44, 0.09], [3.63, 4.05, 6.01], [0.03, 4.54, 6.68], [7.67, 6.04, 0.0], [5.98, 6.96, 7.27]], "Zn": [[4.99, 9.82, 8.33], [8.53, 2.91, 4.91], [9.87, 4.2, 9.61], [3.53, 3.19, 8.83], [5.76, 8.94, 0.35], [9.56, 1.72, 7.18], [8.52, 3.36, 2.13], [3.46, 9.04, 5.68], [8.71, 8.44, 5.47]]}}, "density": {"method": "The volume that VASP's r²SCAN+rVV10 gave after the learned potential's quench.", "known_error": "It was 4% from the measured density (root mean square) in 45 oxide glasses and dense films.", "g_per_cm3": 5.98}, "thermal_conductivity": {"method": "Calculated by the harmonic theory of Allen and Feldman, in r²SCAN+rVV10 without spin, by our plane-wave PAW DFT code. That relaxed the cell's atoms again at its volume, to 0.003 eV/Å, and found its force constants by perturbation theory, at 500 eV and Γ. They were interpolated to 4×4×4 wavevectors, with the long-ranged forces of the Born charges. A mode's diffusivity sums its couplings to the others by the heat flux, and we gave that sum's delta function a Gaussian's standard deviation of 1.1 meV, which is four spacings of the lower half of the modes. The modes have Bose–Einstein statistics, and the structure is frozen at every temperature. Anharmonicity, the long free paths of sound waves, any electrons' heat and a film's interfaces are left out.", "known_error": "It usually reads low, and it failed its check on films. For about 55 bulk oxide glasses at room temperature, it gave a median 0.8 of the measured value, and 0.65 to 1.1 for eight in ten. About a quarter of those were measured as diffusivities, which we multiplied by our own heat capacities. For 19 oxide and nitride films the median was 0.8 too, but that range was 0.5 to 1.6, and it predicted the changes between one laboratory's films no better than assuming none. In–Zn and In–Ga–Zn oxides read 0.45 to 0.75, and no oxide of Hf or Zr could be checked. Other temperatures are nearly unchecked, and the cold values can be much lower still, as Si₃N₄'s was at 100 K.", "at_300_k_w_per_m_k": 0.784, "along_x_y_and_z_at_300_k_w_per_m_k": [0.819, 0.8, 0.734], "by_temperature_w_per_m_k": {"100 K": 0.424, "150 K": 0.567, "200 K": 0.666, "250 K": 0.736, "300 K": 0.784, "400 K": 0.844, "500 K": 0.876, "600 K": 0.896}}, "dielectric_response": {"method": "Perturbation theory in r²SCAN+rVV10 by our DFT code, on a shifted 2×2×2 mesh, with the ions' part from the harmonic modes at Γ. One soft mode can dominate that part in a cell.", "known_error": "These weren't themselves checked against measurements. In 356 oxide cells both constants were a median 2% above those of a method in VASP, whose static constant erred by about 25% against measured oxides. That one was 1.6 to 1.8 times too high for five of nine films with much La or Zr, and only 0.4 to 0.6 of the four highest measured constants, those of Nb₂O₅, SrTa₂O₆, LaLuO₃ and a bismuth borate.", "electronic_dielectric_constant": 4.05, "static_dielectric_constant": 13.7, "mean_born_charges_e": {"Al": 2.87, "In": 3.27, "O": -2.04, "Sn": 3.95, "Zn": 2.17}}, "run_times": ["r²SCAN+rVV10 relaxation, perturbation theory with a field and Allen–Feldman sums in our DFT code (98 atoms): 633 s on 16 vCPUs (AMD EPYC)."]}